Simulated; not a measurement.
{"film": "amorphous In–Ga–Zn oxide (In:Ga:Zn = 2:1:2)", "defect": "one added O", "series": "Added O atoms in amorphous In–Ga–Zn oxide (In:Ga:Zn = 2:1:2), from site to site", "method": "Plane-wave PAW DFT in our DFT code, at the one k-point (¼, ¼, ¼) and at the film's own fixed lattice. r²SCAN found the structures, with the middle of a smooth cutoff at 330 eV in the searches and then at 540 eV. HSE06, DD-PBE0 and HISS are single points at those structures, at 510 eV. DD-PBE0 has 1/ε∞ = 0.265 of exact exchange, by the film's calculated ε∞, and HISS is a double range-separated hybrid. An even number of electrons was relaxed without spin, and then tested for a lower magnetic state in r²SCAN, but in the hybrids only at a peroxide's saddles with a narrow gap. \"HSE06, relaxed\" is no single point, but has each structure converged again in HSE06. At each charge DFT relaxed starting structures about the site. Where a first round of those gave a form of the wanted sort, with an even number of electrons, a learned potential proposed more. The lowest form of that sort was taken, which needn't be the lowest in the cell. Where hops were searched, it then settled, step by step, into any lower minimum that it reaches with its charge kept, either over less than 0.2 eV or, if that minimum is no hop away, by a way no higher than its lowest hop. The film wasn't annealed about it. At −2 the added O is an oxide ion like the rest, and is taken to be the one that is left over when all O are matched to the perfect film's sites by the least movement. At 0 two O are bonded, as a peroxide. The first starts lay within about 3.5 Å of the chosen O, and were followed wherever they relaxed to. The charge −1, which has one hole within 4.2 Å of the added O, was searched from their forms. A single hole counts as trapped if two atoms have at least 0.45 of its spin in r²SCAN, by Hirshfeld's moments. r²SCAN tends to spread a hole, and to distort the film too little about it. It may find none where a hybrid would, and the hybrids' single points may bind one too weakly. That, or a missed form, would make the correlation energy U too low. So a hole was also relaxed in HSE06 directly, with the metals pushed back from one O near the defect, and the spin set there. It began from r²SCAN's lowest minimum, or from the form with no hole, and r²SCAN's starts may include its result. In \"HSE06, relaxed\", levels and comparisons between sites take the lower of the two forms, unless that hole went over 4.2 Å away. Where it's over 0.1 eV the lower, those comparisons leave out the other methods' values that involve this charge, as a film's means always do. They leave out those values in every method where HSE06's hole didn't stay at the defect, and r²SCAN's lies over 0.2 eV above one that spread or went elsewhere. A formation energy has the Fermi level at the same method's conduction edge, counts O from ½O₂ at rest, and has Kumagai and Oba's correction for a charge's images. A level (q/q′) is the Fermi level at which those charges' lowest forms tie. Unless they say otherwise, levels are counted from the same method's conduction edge in the perfect cell, with its atoms at rest, so a positive one is in the band. The valence edge is that cell's highest filled level, and a level under it means that the holes would rather be in the band. Two charges' forms may lie at different places, and what is calculated from both then includes the energy of that move. The edges are from a 2×2×2 mesh through Γ. Electrons that spread over more than a quarter of the atoms are the band's, and give no value. Atoms' charges and spins, lengths and harmonic wavenumbers are r²SCAN's, the last with all but the defect's own atoms held. A free energy adds the ideal gases, those atoms' modes and an O₂'s spin states, less the chosen O's three modes for each O of the film that those atoms include or replace, and no other change in the film's vibrations or edges. To see whether the glass itself had relaxed, each of r²SCAN's forms was undone and relaxed, which can miss a gain. A form one hop away wasn't, and may include one. It's the end of a hop that was recorded, and others may end lower. In, Ga and Zn count as bonded to O, F or N within 2.65, 2.35 and 2.5 Å, and to Cl within 0.35 more. Two anions are bonded within 2.1 Å, or 2.3 with Cl. A metal's count of O leaves out an added O₂. Its bond to O is broken or made if it passes that length by 0.15 Å on both sides. Coordinates are in Å from the middle of the defect's anions, or from the O that has most of a lone hole, as are a form's distances to the chosen site and to other forms. The film's change leaves out any atom that is added or taken out, with its bonds.", "film's_making": "The film is modelled by 7 cubic, periodic and stoichiometric cells of 161 atoms, with no surface and no hydrogen of their own. A learned potential cooled each from a melt, at 10 K/ps from 1,900 to 700 K, at no pressure. 1 more of this film's cells was dropped for beginning to crystallise. r²SCAN relaxed the cells to zero pressure, though a cube keeps a shear stress of about 1 GPa, and aged them: it put a vacancy (neutral, and +2) or a proton at each O, or a hydride beside each metal atom, relaxed, undid that and relaxed again, and kept any form that was over 0.04 eV lower with no O–O or metal–metal bond. A wider search can still find lower ones. A sputtered or ALD film isn't made so, and its structure may differ.", "known_errors": "At 30 sites of ten such defects in three compositions, r²SCAN's search was repeated with up to twice the starts and other random shakes. Of their 55 forms, 51 kept their energy within 0.05 eV. The other four differed by 0.3 to 0.5 eV (20 to 35% of r²SCAN's mean gap), two each way, so a search can miss a lower form. In cells four times as large, relaxed again in r²SCAN at the lower cutoff and with no new search, 55 formation energies moved by 0.13 eV, and 39 levels by 0.12 (root mean squares; both about 9% of that gap). Those of charged added O, of two holes and of two trapped electrons moved by up to 0.5. At the same structures, 16 r²SCAN levels differed in VASP by 0.04 eV, and 47 formation energies by 0.08 (root mean squares; 3 and 6% of that gap). From each method's conduction edge, 27 two-electron levels of added O, and of N, F or Cl in an O's place, lay on average 0.60 eV higher in r²SCAN than in the RPA with G₀W₀'s edge, and 0.42 higher in HSE06 (20 and 14% of G₀W₀'s gap). DD-PBE0's and HISS's differed from the RPA's by 2 and 4% of it (root mean squares).", "lab_check": "No energy or level of this defect in an amorphous film was compared with a measurement, so those and their trends with composition are unchecked. We found no sound measured energy of a peroxide of In, Ga or Zn. In crystals, the enthalpies of making Li₂O₂, SrO₂ and BaO₂ from their metals' oxides and O₂ were compared with measured ones, at 298 K and with r²SCAN's harmonic modes. HSE06's were too high by 0.29 eV for each added O (a root mean square; 49% of their size), which misses our bar of 0.2 eV, DD-PBE0's by 49%, HISS's by 41% and r²SCAN's by 27%. HSE06's changes between metals were off by 17% of the measured changes, within our bar of 50%. HSE06's gap of amorphous InGaZnO₄ is 21% under measured ones, and DD-PBE0's and HISS's are 8 to 9% over.", "cell": {"atoms": "In28 Ga14 Zn28 O91", "side_Å": 12.82, "film's_density_g/cm³": 6.03}, "site": "cell 6, site 87, an O that was chosen at random, apart from its cell's others", "cell's_gap_eV": {"r²SCAN": 1.3, "HSE06": 2.38, "DD-PBE0": 3.22, "HISS": 3.32, "HSE06, relaxed": 2.44}, "calculated_static_permittivity_in_the_correction": 13.2, "charges": [{"charge": "0", "starting_structures": "48", "it_is": "a peroxide ion", "bonds": ["O–O at 1.524 Å"], "its_anions": [{"atom": "O", "its_metals_(and_how_many_O_each_has)": "Zn at 1.95 Å (4 O), In at 2.14 Å (6 O)", "Bader_charge_e": -0.71}, {"atom": "O", "its_metals_(and_how_many_O_each_has)": "In at 2.17 Å (6 O), In at 2.34 Å (6 O)", "Bader_charge_e": -0.71}], "from_the_chosen_site_Å": 2.7, "film's_change": {"furthest_move": "O by 0.56 Å", "move_over_0.5_Å": "1 O", "bonds_broken": "1 In–O and 1 Ga–O"}, "atoms_within_3.5_Å_xyz": "O 0.20 0.48 0.56; O -0.20 -0.48 -0.56; In 0.70 -1.43 1.38; Zn 1.59 1.67 -0.13; In -2.28 -0.84 -0.06; O -2.16 1.20 -1.23; In -0.61 1.20 -2.62; O 2.11 -2.13 -0.10; O -0.99 -2.75 1.07; O -2.51 -0.35 1.92; O 0.78 -0.39 -3.07; O 1.33 2.12 -2.02", "its_own_atoms'_wavenumbers_cm⁻¹": [833, 467, 413, 318, 272, 141], "formation_energy_eV": {"r²SCAN": 0.8, "HSE06": 0.91, "DD-PBE0": 0.89, "HISS": 0.71, "HSE06, relaxed": 0.87}, "to_add_for_a_free_energy_eV": {"against": "0.2 bar of O₂"}}, {"charge": "−1", "starting_structures": "22, of which 1 trapped their charge on other atoms", "its_anions": [{"atom": "O", "its_metals_(and_how_many_O_each_has)": "Zn at 1.95 Å (5 O), Zn at 2.00 Å (5 O), Zn at 2.21 Å (5 O), In at 2.26 Å (6 O)", "Bader_charge_e": -1.09, "spin": 0.35}], "atoms_with_at_least_0.1_of_the_hole's_spin": [{"atom": "O", "its_metals_(and_how_many_O_each_has)": "Zn at 1.95 Å (5 O), Zn at 2.00 Å (5 O), Zn at 2.21 Å (5 O), In at 2.26 Å (6 O)", "Bader_charge_e": -1.09, "spin": 0.35, "is_the_defect's_own_atom": true}, {"atom": "O", "its_metals_(and_how_many_O_each_has)": "Zn at 1.95 Å (4 O), Zn at 2.00 Å (5 O), Zn at 2.02 Å (4 O), In at 2.19 Å (6 O)", "Bader_charge_e": -1.22, "spin": 0.13, "from_the_first_Å": 2.6, "is_the_defect's_own_atom": false}, {"atom": "Zn", "Bader_charge_e": 1.41, "spin": 0.1, "from_the_first_Å": 1.95, "is_the_defect's_own_atom": false}], "from_the_chosen_site_Å": 4.76, "film's_change": {"furthest_move": "O by 0.56 Å", "move_over_0.5_Å": "2 O and 1 Zn", "bonds_broken": "1 Zn–O", "bonds_made": "1 In–O"}, "atoms_within_3.5_Å_xyz": "O 0.00 0.00 0.00; Zn 1.67 -0.31 0.96; Zn -0.08 0.53 -1.93; Zn -0.81 1.03 1.78; In -0.57 -2.11 -0.59; O 1.50 -2.12 0.12; O 0.44 -0.33 2.58; O -1.38 -1.01 -2.14; O -2.09 1.92 0.49; O 0.05 2.47 -1.54; O 2.49 1.65 0.55; O 1.90 -0.02 -2.47; O -1.36 -2.62 1.26; Zn 2.19 -1.91 -1.77; O -2.66 0.02 2.27", "formation_energy_eV": {"r²SCAN": 0.3, "HSE06": 0.92, "DD-PBE0": 0.59, "HISS": 0.72, "HSE06, relaxed": 0.67}, "of_which_the_images'_correction_in_r²SCAN_eV": 0.08, "the_hole_as_it_relaxed_in_HSE06_directly,_with_that_method's_lengths_and_spins": {"its_anions": [{"atom": "O", "its_metals_(and_how_many_O_each_has)": "In at 2.04 Å (5 O), In at 2.06 Å (5 O), In at 2.12 Å (5 O)", "spin": 0.16}], "atoms_with_at_least_0.1_of_the_hole's_spin": [{"atom": "O", "its_metals_(and_how_many_O_each_has)": "Zn at 1.92 Å (4 O), In at 2.19 Å (5 O)", "spin": 0.8, "is_the_defect's_own_atom": false}, {"atom": "O", "its_metals_(and_how_many_O_each_has)": "In at 2.04 Å (5 O), In at 2.06 Å (5 O), In at 2.12 Å (5 O)", "spin": 0.16, "from_the_first_Å": 2.44, "is_the_defect's_own_atom": true}], "from_the_chosen_site_Å": 3.61, "from_the_other_charges'_forms_Å": {"0": 1.8, "−2": 3.9}, "film's_change": {"furthest_move": "O by 1.87 Å", "move_over_0.5_Å": "3 O, 2 Zn and 1 Ga", "bonds_broken": "2 In–O and 1 Zn–O", "bonds_made": "1 In–O and 2 Zn–O"}, "formation_energy_eV": {"HSE06, relaxed": 0.62}}}, {"charge": "−2", "starting_structures": "48", "it_is": "an oxide ion", "its_anions": [{"atom": "O", "its_metals_(and_how_many_O_each_has)": "Zn at 1.96 Å (5 O), Zn at 1.98 Å (5 O), Zn at 2.07 Å (5 O), In at 2.20 Å (6 O)", "Bader_charge_e": -1.28}], "from_the_chosen_site_Å": 4.72, "film's_change": {"furthest_move": "Zn by 0.67 Å", "move_over_0.5_Å": "1 Zn and 2 O", "bonds_broken": "1 Zn–O", "bonds_made": "1 In–O and 1 Zn–O"}, "atoms_within_3.5_Å_xyz": "O 0.00 0.00 0.00; Zn -0.01 0.52 -1.88; Zn 1.67 -0.38 0.99; Zn -0.73 0.96 1.68; In -0.53 -2.06 -0.56; O 1.52 -2.23 0.12; O 0.45 -0.37 2.65; O -1.39 -1.09 -2.19; O -2.09 1.94 0.53; O 0.09 2.53 -1.55; O 2.57 1.69 0.55; O 1.95 -0.06 -2.46; O -1.34 -2.64 1.28; Zn 2.23 -1.95 -1.70; Ga -1.45 3.06 -0.75; O -2.63 0.00 2.29", "its_own_atoms'_wavenumbers_cm⁻¹": [529, 437, 361], "highest_filled_Kohn–Sham_level,_where_it's_over_the_valence_edge_and_lies_at_the_defect,_from_the_conduction_edge_eV": {"r²SCAN": -0.4, "HSE06": -1.5, "DD-PBE0": -2.34, "HISS": -2.35, "HSE06, relaxed": -1.58}, "formation_energy_eV": {"r²SCAN": -0.23, "HSE06": -0.22, "DD-PBE0": -0.95, "HISS": -0.96, "HSE06, relaxed": -0.3}, "of_which_the_images'_correction_in_r²SCAN_eV": 0.37, "to_add_for_a_free_energy_eV": {"against": "0.2 bar of O₂", "100 °C": 0.39}}], "between_the_charges'_forms_in_r²SCAN_Å": {"0 and −1": 2.7, "0 and −2": 2.7, "−1 and −2": 0.0}, "levels_from_the_conduction_edge_eV": {"(0/−2)": {"r²SCAN": -0.52, "HSE06": -0.57, "DD-PBE0": -0.92, "HISS": -0.83, "HSE06, relaxed": -0.59}, "(0/−1)": {"r²SCAN": -0.51, "HSE06": 0.01, "DD-PBE0": -0.3, "HISS": 0.01, "HSE06, relaxed": -0.25}, "(−1/−2)": {"r²SCAN": -0.52, "HSE06": -1.14, "DD-PBE0": -1.54, "HISS": -1.68, "HSE06, relaxed": -0.92}}, "those_levels_over_the_valence_edge_eV": {"(0/−2)": {"r²SCAN": 0.78, "HSE06": 1.81, "DD-PBE0": 2.31, "HISS": 2.49, "HSE06, relaxed": 1.86}, "(0/−1)": {"r²SCAN": 0.79, "HSE06": 2.39, "DD-PBE0": 2.93, "HISS": 3.34, "HSE06, relaxed": 2.19}, "(−1/−2)": {"r²SCAN": 0.77, "HSE06": 1.24, "DD-PBE0": 1.68, "HISS": 1.64, "HSE06, relaxed": 1.52}}, "correlation_energy_U,_the_second_electron's_level_less_the_first's_eV": {"r²SCAN": -0.02, "HSE06": -1.15, "DD-PBE0": -1.24, "HISS": -1.7, "HSE06, relaxed": -0.67}, "stablest_of_these_charges_at_the_conduction_edge,_before_any_hop": {"r²SCAN": "−2", "HSE06": "−2", "DD-PBE0": "−2", "HISS": "−2", "HSE06, relaxed": "−2"}, "those_methods_agree_on_it": true, "notes": ["At charge −2, this is the form into which it settled while its hops were searched, 0.13 eV under the first search's lowest in r²SCAN."], "note_on_the_runs": "A run of rough relaxations has up to four, with the time of all and the steps of the longest.", "run_times": ["rough r²SCAN relaxations of a search, in our DFT code, 57 runs (161 to 162 atoms): 67 to 1,444 s each on 4 vCPUs (AMD EPYC, Intel Xeon).", "relaxations with a learned potential, and not DFT, 2 runs (162 atoms): 6 s each on one shared H100.", "r²SCAN relaxation and single point, in our DFT code, 10 runs (161 to 162 atoms): 168 to 535 s each on 8 vCPUs (AMD EPYC, Intel Xeon).", "single points in HSE06, DD-PBE0, HISS, with the search for lower states, in our DFT code, 6 runs (162 atoms): 41 to 120 s each on one H100.", "HSE06 relaxation and single point, in our DFT code, 9 runs (162 atoms): 21 to 74 s each on one H100.", "r²SCAN force constants by finite differences, in our DFT code, 4 runs (161 to 162 atoms): 263 to 709 s each on 8 vCPUs (AMD EPYC, Intel Xeon).", "the molecule O₂ in each method, in our DFT code (2 atoms): 48 s on one H200.", "rough r²SCAN relaxations of a search, in our DFT code (161 atoms): 39 s on 8 vCPUs (AMD EPYC).", "r²SCAN relaxation and single point, in our DFT code (161 atoms): 12 s on one H200.", "single points in HSE06, DD-PBE0, HISS, with the search for lower states, in our DFT code (161 atoms): 44 s on one H200.", "HSE06 relaxation and single point, in our DFT code (161 atoms): 20 s on one H200.", "single points in r²SCAN, HSE06, DD-PBE0, HISS, with the search for lower states, in our DFT code (161 atoms): 153 s on one H200.", "single points in HSE06, with the search for lower states, in our DFT code (161 atoms): 38 s on one H200."]}